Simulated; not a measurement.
{"series": "Hyperfine couplings: single H atoms in oxygen vacancies in amorphous In–Ga–Zn oxides in which Zn is 1/4 of the cations", "what_changes": "how much of the rest is Ga, in place of In, and the rate of cooling where the members' names differ in it", "about": "These values are gathered from the members' own records, and the series may have further members that aren't given here. A pair of members is compared in the methods that have both. The methods disagree on it if two put it in opposite orders, each by more than any stated margin, and it's otherwise too close to tell if one is within that margin. Signs are counted likewise. A percentage is null where the mean size is within the margin. Agreement between methods doesn't show that they're right.", "quantities": [{"quantity": "the mean over a film of the standard deviation of the whole ESR pattern at charge 0 (with one electron trapped on metals), in mT", "methods_and_checks": ["Plane-wave PAW DFT in VASP 6.6.1, with the potentials In_d, Ga_d_GW, Zn, O and H, at 450 eV, in a periodic amorphous cell of about 72 metal atoms, made self-consistent at the one k-point (¼, ¼, ¼). Each run begins with a rough one in PBEsol, which in a charged cell gives a BRMIX warning, as it starts from neutral atoms. Every run is a single point at a structure that r²SCAN relaxed in our DFT code, in a cell that a learned potential had quenched. A defect's structure is a minimum from a search about one site. It needn't be the lowest there, nor its charge the stable one. The cell has one defect for about 100 O, and a uniform background cancels any charge. Its O are matched to the perfect film's by the least movement, which also names any vacant site, and a distance from the defect is from the nearest of that site and its H. r²SCAN and LAK are meta-GGAs, and HSE06 is a screened hybrid. A hyperfine coupling, as ESR or ENDOR sees it, is between the cell's one unpaired electron and a nucleus, with the atoms at rest, scalar relativity and no spin–orbit coupling. It has an isotropic (Fermi contact) part and a dipolar one, and its principal values include both. The core's polarisation is included for O, and left out for the metals. The nuclear g-factors are 5.586 for ¹H, −0.758 for ¹⁷O, 1.231 for ¹¹⁵In, 1.344 for ⁶⁹Ga and 0.350 for ⁶⁷Zn, from PySCF's table. An atom's spin is that within its own sphere, so the atoms' spins add up to less than one, and H's small sphere holds only about 37% of a neutral H atom's. The spread is the share of the atoms over which the spin lies, by the participation ratio of their spins' sizes. The pattern's standard deviation is that in field of all the ESR lines together, resolved splittings included, from the couplings of all the cell's In, Ga and H, taken as those isotopes, over all directions, at a g of 2 and in a much greater field. It isn't one line's width, and where one nucleus gives most of it, ESR may see separate lines. In, Ga and Zn count as bonded to O within 2.65, 2.35 and 2.5 Å, and to H within 2.45, 2.2 and 2.25, and H to O within 1.3. Such a form is almost never the stable one, and many sites have none. Of about 2,100, 99% lay over the mean of the two neighbouring charges in HSE06, and a neutral H atom by 1.7 to 3.2 eV. In eight small radicals in r²SCAN, each element's largest principal values were on average within 3% of those of PySCF with all electrons. In another, whose spin lies in a p orbital of O, r²SCAN's isotropic part there was 50% too large, and HSE06's 4%. At a Zn with spin in its d shell, the core's term that is left out can exceed the isotropic coupling. In six defects' cells in r²SCAN, four k-points moved the largest isotropic coupling by at most 3%, though in three the gap closed, so a larger cell, which wasn't tried, might not hold the electron so. LAK's and HSE06's values are at r²SCAN's structure, and would differ at their own. No second code has repeated a film. Against the largest principal values at ten nuclei, of interstitial Zn in ZnSe, H in CaF₂, muonium in MgO and the radicals ZnH, GaO and InO, HSE06's median miss was 5%, with eight within 30%, which passes our bars of 15% and three quarters. r²SCAN's was 5%, and LAK's 6%. But the only Ga and In among them, in GaO and InO, were 46 and 68% too small in HSE06, 30 and 44% in r²SCAN, and 10 and 12% in LAK. We found no measured coupling of a vacancy, or in a film. Sites with no such form, which can be most of them, give no value. Two sites that lead to one form count once, and a quantity is over those that have it in all its methods. The methods share their atoms, so they can agree on a difference that is only the sample's scatter."], "members": [{"member": "In:Ga:Zn = 2:1:1, cooled at 10 K/ps", "note": "Over 12 values, with a standard error of about 62.7. In 4, the form lies over another that a wider search found at its site. In 6, the form is shallow in r²SCAN, and may ionise in a larger cell. In 1, the form is a separate and much higher structure. In 1, the form relaxes to another structure in HSE06, and ionises.", "r²SCAN": 265.5, "LAK": 272.0, "HSE06": 279.8}, {"member": "In:Ga:Zn = 1:2:1, cooled at 10 K/ps", "note": "Over 21 values, with a standard error of about 52.7. In 8, the form is shallow in r²SCAN, and may ionise in a larger cell. In 5, the form lies over another that a wider search found at its site. In 1, the form is a separate and much higher structure.", "r²SCAN": 307.3, "LAK": 314.1, "HSE06": 324.6}], "agreement": {"margin": 88.7, "all methods": {"on_each_member's_sign": {"agree": 2, "disagree": 0}, "on_each_pair's_order": {"agree": 0, "disagree": 0, "too_close_to_tell": 1}}, "LAK against r²SCAN": {"on_each_member's_sign": {"agree": 2, "disagree": 0}, "on_each_pair's_order": {"agree": 0, "disagree": 0, "too_close_to_tell": 1}, "mean_difference": 6.65, "mean_absolute_difference_as_percent_of_the_mean_size": 2.3, "mean_absolute_difference_in_changes_between_members_as_percent_of_their_mean_size": null}, "HSE06 against r²SCAN": {"on_each_member's_sign": {"agree": 2, "disagree": 0}, "on_each_pair's_order": {"agree": 0, "disagree": 0, "too_close_to_tell": 1}, "mean_difference": 15.8, "mean_absolute_difference_as_percent_of_the_mean_size": 5.5, "mean_absolute_difference_in_changes_between_members_as_percent_of_their_mean_size": null}}}, {"quantity": "the mean over a film of ¹H's isotropic coupling at an H that isn't a hydroxyl's at charge 0 (with one electron trapped on metals), in MHz", "methods_and_checks": ["Plane-wave PAW DFT in VASP 6.6.1, with the potentials In_d, Ga_d_GW, Zn, O and H, at 450 eV, in a periodic amorphous cell of about 72 metal atoms, made self-consistent at the one k-point (¼, ¼, ¼). Each run begins with a rough one in PBEsol, which in a charged cell gives a BRMIX warning, as it starts from neutral atoms. Every run is a single point at a structure that r²SCAN relaxed in our DFT code, in a cell that a learned potential had quenched. A defect's structure is a minimum from a search about one site. It needn't be the lowest there, nor its charge the stable one. The cell has one defect for about 100 O, and a uniform background cancels any charge. Its O are matched to the perfect film's by the least movement, which also names any vacant site, and a distance from the defect is from the nearest of that site and its H. r²SCAN and LAK are meta-GGAs, and HSE06 is a screened hybrid. A hyperfine coupling, as ESR or ENDOR sees it, is between the cell's one unpaired electron and a nucleus, with the atoms at rest, scalar relativity and no spin–orbit coupling. It has an isotropic (Fermi contact) part and a dipolar one, and its principal values include both. The core's polarisation is included for O, and left out for the metals. The nuclear g-factors are 5.586 for ¹H, −0.758 for ¹⁷O, 1.231 for ¹¹⁵In, 1.344 for ⁶⁹Ga and 0.350 for ⁶⁷Zn, from PySCF's table. An atom's spin is that within its own sphere, so the atoms' spins add up to less than one, and H's small sphere holds only about 37% of a neutral H atom's. The spread is the share of the atoms over which the spin lies, by the participation ratio of their spins' sizes. The pattern's standard deviation is that in field of all the ESR lines together, resolved splittings included, from the couplings of all the cell's In, Ga and H, taken as those isotopes, over all directions, at a g of 2 and in a much greater field. It isn't one line's width, and where one nucleus gives most of it, ESR may see separate lines. In, Ga and Zn count as bonded to O within 2.65, 2.35 and 2.5 Å, and to H within 2.45, 2.2 and 2.25, and H to O within 1.3. Such a form is almost never the stable one, and many sites have none. Of about 2,100, 99% lay over the mean of the two neighbouring charges in HSE06, and a neutral H atom by 1.7 to 3.2 eV. In eight small radicals in r²SCAN, each element's largest principal values were on average within 3% of those of PySCF with all electrons. In another, whose spin lies in a p orbital of O, r²SCAN's isotropic part there was 50% too large, and HSE06's 4%. At a Zn with spin in its d shell, the core's term that is left out can exceed the isotropic coupling. In six defects' cells in r²SCAN, four k-points moved the largest isotropic coupling by at most 3%, though in three the gap closed, so a larger cell, which wasn't tried, might not hold the electron so. LAK's and HSE06's values are at r²SCAN's structure, and would differ at their own. No second code has repeated a film. Against the largest principal values at ten nuclei, of interstitial Zn in ZnSe, H in CaF₂, muonium in MgO and the radicals ZnH, GaO and InO, HSE06's median miss was 5%, with eight within 30%, which passes our bars of 15% and three quarters. r²SCAN's was 5%, and LAK's 6%. But the only Ga and In among them, in GaO and InO, were 46 and 68% too small in HSE06, 30 and 44% in r²SCAN, and 10 and 12% in LAK. We found no measured coupling of a vacancy, or in a film. Sites with no such form, which can be most of them, give no value. Two sites that lead to one form count once, and a quantity is over those that have it in all its methods. The methods share their atoms, so they can agree on a difference that is only the sample's scatter."], "members": [{"member": "In:Ga:Zn = 2:1:1, cooled at 10 K/ps", "note": "Over 12 values, with a standard error of about 22. In 4, the form lies over another that a wider search found at its site. In 6, the form is shallow in r²SCAN, and may ionise in a larger cell. In 1, the form is a separate and much higher structure. In 1, the form relaxes to another structure in HSE06, and ionises.", "r²SCAN": 91.0, "LAK": 83.0, "HSE06": 82.0}, {"member": "In:Ga:Zn = 1:2:1, cooled at 10 K/ps", "note": "Over 21 values, with a standard error of about 9. In 8, the form is shallow in r²SCAN, and may ionise in a larger cell. In 5, the form lies over another that a wider search found at its site. In 1, the form is a separate and much higher structure.", "r²SCAN": 50.0, "LAK": 43.0, "HSE06": 43.0}], "agreement": {"margin": 31.0, "all methods": {"on_each_member's_sign": {"agree": 2, "disagree": 0}, "on_each_pair's_order": {"agree": 1, "disagree": 0}}, "LAK against r²SCAN": {"on_each_member's_sign": {"agree": 2, "disagree": 0}, "on_each_pair's_order": {"agree": 1, "disagree": 0}, "mean_difference": -7.5, "mean_absolute_difference_as_percent_of_the_mean_size": 10.6, "mean_absolute_difference_in_changes_between_members_as_percent_of_their_mean_size": 2.4}, "HSE06 against r²SCAN": {"on_each_member's_sign": {"agree": 2, "disagree": 0}, "on_each_pair's_order": {"agree": 1, "disagree": 0}, "mean_difference": -8.0, "mean_absolute_difference_as_percent_of_the_mean_size": 11.3, "mean_absolute_difference_in_changes_between_members_as_percent_of_their_mean_size": 4.9}}}, {"quantity": "the mean over a film of ¹¹⁵In's isotropic coupling at the metal with the most spin at charge 0 (with one electron trapped on metals), in MHz", "methods_and_checks": ["Plane-wave PAW DFT in VASP 6.6.1, with the potentials In_d, Ga_d_GW, Zn, O and H, at 450 eV, in a periodic amorphous cell of about 72 metal atoms, made self-consistent at the one k-point (¼, ¼, ¼). Each run begins with a rough one in PBEsol, which in a charged cell gives a BRMIX warning, as it starts from neutral atoms. Every run is a single point at a structure that r²SCAN relaxed in our DFT code, in a cell that a learned potential had quenched. A defect's structure is a minimum from a search about one site. It needn't be the lowest there, nor its charge the stable one. The cell has one defect for about 100 O, and a uniform background cancels any charge. Its O are matched to the perfect film's by the least movement, which also names any vacant site, and a distance from the defect is from the nearest of that site and its H. r²SCAN and LAK are meta-GGAs, and HSE06 is a screened hybrid. A hyperfine coupling, as ESR or ENDOR sees it, is between the cell's one unpaired electron and a nucleus, with the atoms at rest, scalar relativity and no spin–orbit coupling. It has an isotropic (Fermi contact) part and a dipolar one, and its principal values include both. The core's polarisation is included for O, and left out for the metals. The nuclear g-factors are 5.586 for ¹H, −0.758 for ¹⁷O, 1.231 for ¹¹⁵In, 1.344 for ⁶⁹Ga and 0.350 for ⁶⁷Zn, from PySCF's table. An atom's spin is that within its own sphere, so the atoms' spins add up to less than one, and H's small sphere holds only about 37% of a neutral H atom's. The spread is the share of the atoms over which the spin lies, by the participation ratio of their spins' sizes. The pattern's standard deviation is that in field of all the ESR lines together, resolved splittings included, from the couplings of all the cell's In, Ga and H, taken as those isotopes, over all directions, at a g of 2 and in a much greater field. It isn't one line's width, and where one nucleus gives most of it, ESR may see separate lines. In, Ga and Zn count as bonded to O within 2.65, 2.35 and 2.5 Å, and to H within 2.45, 2.2 and 2.25, and H to O within 1.3. Such a form is almost never the stable one, and many sites have none. Of about 2,100, 99% lay over the mean of the two neighbouring charges in HSE06, and a neutral H atom by 1.7 to 3.2 eV. In eight small radicals in r²SCAN, each element's largest principal values were on average within 3% of those of PySCF with all electrons. In another, whose spin lies in a p orbital of O, r²SCAN's isotropic part there was 50% too large, and HSE06's 4%. At a Zn with spin in its d shell, the core's term that is left out can exceed the isotropic coupling. In six defects' cells in r²SCAN, four k-points moved the largest isotropic coupling by at most 3%, though in three the gap closed, so a larger cell, which wasn't tried, might not hold the electron so. LAK's and HSE06's values are at r²SCAN's structure, and would differ at their own. No second code has repeated a film. Against the largest principal values at ten nuclei, of interstitial Zn in ZnSe, H in CaF₂, muonium in MgO and the radicals ZnH, GaO and InO, HSE06's median miss was 5%, with eight within 30%, which passes our bars of 15% and three quarters. r²SCAN's was 5%, and LAK's 6%. But the only Ga and In among them, in GaO and InO, were 46 and 68% too small in HSE06, 30 and 44% in r²SCAN, and 10 and 12% in LAK. We found no measured coupling of a vacancy, or in a film. Sites with no such form, which can be most of them, give no value. Two sites that lead to one form count once, and a quantity is over those that have it in all its methods. The methods share their atoms, so they can agree on a difference that is only the sample's scatter."], "members": [{"member": "In:Ga:Zn = 2:1:1, cooled at 10 K/ps", "note": "Over 7 values, with a standard error of about 831. In 2, the form lies over another that a wider search found at its site. In 5, the form is shallow in r²SCAN, and may ionise in a larger cell.", "r²SCAN": 3488.0, "LAK": 3606.0, "HSE06": 3699.0}, {"member": "In:Ga:Zn = 1:2:1, cooled at 10 K/ps", "note": "Over 10 values, with a standard error of about 732. In 3, the form is shallow in r²SCAN, and may ionise in a larger cell. In 2, the form lies over another that a wider search found at its site.", "r²SCAN": 4690.0, "LAK": 4839.0, "HSE06": 4971.0}], "agreement": {"margin": 1175.0, "all methods": {"on_each_member's_sign": {"agree": 2, "disagree": 0}, "on_each_pair's_order": {"agree": 1, "disagree": 0}}, "LAK against r²SCAN": {"on_each_member's_sign": {"agree": 2, "disagree": 0}, "on_each_pair's_order": {"agree": 1, "disagree": 0}, "mean_difference": 134.0, "mean_absolute_difference_as_percent_of_the_mean_size": 3.3, "mean_absolute_difference_in_changes_between_members_as_percent_of_their_mean_size": 2.6}, "HSE06 against r²SCAN": {"on_each_member's_sign": {"agree": 2, "disagree": 0}, "on_each_pair's_order": {"agree": 1, "disagree": 0}, "mean_difference": 246.0, "mean_absolute_difference_as_percent_of_the_mean_size": 6.0, "mean_absolute_difference_in_changes_between_members_as_percent_of_their_mean_size": 5.8}}}, {"quantity": "the mean over a film of ⁶⁹Ga's isotropic coupling at the metal with the most spin at charge 0 (with one electron trapped on metals), in MHz", "methods_and_checks": ["Plane-wave PAW DFT in VASP 6.6.1, with the potentials In_d, Ga_d_GW, Zn, O and H, at 450 eV, in a periodic amorphous cell of about 72 metal atoms, made self-consistent at the one k-point (¼, ¼, ¼). Each run begins with a rough one in PBEsol, which in a charged cell gives a BRMIX warning, as it starts from neutral atoms. Every run is a single point at a structure that r²SCAN relaxed in our DFT code, in a cell that a learned potential had quenched. A defect's structure is a minimum from a search about one site. It needn't be the lowest there, nor its charge the stable one. The cell has one defect for about 100 O, and a uniform background cancels any charge. Its O are matched to the perfect film's by the least movement, which also names any vacant site, and a distance from the defect is from the nearest of that site and its H. r²SCAN and LAK are meta-GGAs, and HSE06 is a screened hybrid. A hyperfine coupling, as ESR or ENDOR sees it, is between the cell's one unpaired electron and a nucleus, with the atoms at rest, scalar relativity and no spin–orbit coupling. It has an isotropic (Fermi contact) part and a dipolar one, and its principal values include both. The core's polarisation is included for O, and left out for the metals. The nuclear g-factors are 5.586 for ¹H, −0.758 for ¹⁷O, 1.231 for ¹¹⁵In, 1.344 for ⁶⁹Ga and 0.350 for ⁶⁷Zn, from PySCF's table. An atom's spin is that within its own sphere, so the atoms' spins add up to less than one, and H's small sphere holds only about 37% of a neutral H atom's. The spread is the share of the atoms over which the spin lies, by the participation ratio of their spins' sizes. The pattern's standard deviation is that in field of all the ESR lines together, resolved splittings included, from the couplings of all the cell's In, Ga and H, taken as those isotopes, over all directions, at a g of 2 and in a much greater field. It isn't one line's width, and where one nucleus gives most of it, ESR may see separate lines. In, Ga and Zn count as bonded to O within 2.65, 2.35 and 2.5 Å, and to H within 2.45, 2.2 and 2.25, and H to O within 1.3. Such a form is almost never the stable one, and many sites have none. Of about 2,100, 99% lay over the mean of the two neighbouring charges in HSE06, and a neutral H atom by 1.7 to 3.2 eV. In eight small radicals in r²SCAN, each element's largest principal values were on average within 3% of those of PySCF with all electrons. In another, whose spin lies in a p orbital of O, r²SCAN's isotropic part there was 50% too large, and HSE06's 4%. At a Zn with spin in its d shell, the core's term that is left out can exceed the isotropic coupling. In six defects' cells in r²SCAN, four k-points moved the largest isotropic coupling by at most 3%, though in three the gap closed, so a larger cell, which wasn't tried, might not hold the electron so. LAK's and HSE06's values are at r²SCAN's structure, and would differ at their own. No second code has repeated a film. Against the largest principal values at ten nuclei, of interstitial Zn in ZnSe, H in CaF₂, muonium in MgO and the radicals ZnH, GaO and InO, HSE06's median miss was 5%, with eight within 30%, which passes our bars of 15% and three quarters. r²SCAN's was 5%, and LAK's 6%. But the only Ga and In among them, in GaO and InO, were 46 and 68% too small in HSE06, 30 and 44% in r²SCAN, and 10 and 12% in LAK. We found no measured coupling of a vacancy, or in a film. Sites with no such form, which can be most of them, give no value. Two sites that lead to one form count once, and a quantity is over those that have it in all its methods. The methods share their atoms, so they can agree on a difference that is only the sample's scatter."], "members": [{"member": "In:Ga:Zn = 2:1:1, cooled at 10 K/ps", "note": "Over 5 values, with a standard error of about 341. In 2, the form lies over another that a wider search found at its site. In 1, the form is shallow in r²SCAN, and may ionise in a larger cell. In 1, the form is a separate and much higher structure. In 1, the form relaxes to another structure in HSE06, and ionises."}, {"member": "In:Ga:Zn = 1:2:1, cooled at 10 K/ps", "note": "Over 11 values, with a standard error of about 314. In 5, the form is shallow in r²SCAN, and may ionise in a larger cell. In 3, the form lies over another that a wider search found at its site. In 1, the form is a separate and much higher structure.", "r²SCAN": 2265.0, "LAK": 2386.0, "HSE06": 2340.0}]}]}